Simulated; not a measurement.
{"material": "amorphous Si₀.₉Hf₀.₁O₂ on Ge", "family": "amorphous insulators on silicon, germanium and other cubic channels", "design": {"channel": "Ge", "host": "Si", "guest": "Hf", "share": 0.1, "nitrogen": 0}, "what": "one cell of amorphous Si₀.₉Hf₀.₁O₂", "formula": "Hf4O76Si34", "method": "Quenched from the melt with the learned potential PET-MAD, which also gave the vibrations, and relaxed with its cell in r²SCAN (our DFT code). The gap with vibrations is from one snapshot, so its difference from the gap at rest is noisy. A gap is at Γ. It passes over one filled level for every 20 anions, and up to as many empty ones that are spread over fewer than ten atoms. The optical permittivity is from r²SCAN in VASP.", "check_against_measurements": {"summary": "This method failed its check, against internal photoemission from one group on 12 channels and photoemission from seven groups on silicon. Between channels, a change in the insulator's conduction edge over the channel's valence edge was 0.68 eV off (root mean square), where 0.5 was allowed and predicting no change gives 0.70. A change of insulator was 0.69 eV off for electrons, against 0.64, and 0.87 for holes, against 0.92. Without silica, both were about twice as far off as predicting no change. Against internal photoemission, the conduction edges of insulators other than silica lay 0.5 eV too low on silicon, on average, and 0.5 eV too high on germanium. Barriers for holes were 0.7 eV too high on average, and Al₂O₃'s and HfO₂'s on silicon 0.9 to 2.3 eV too high. Nine of the alloy channels weren't compared, SiGe among them. The channel's gap, which the barrier for electrons subtracts, is unchecked, as are the density, the permittivity and the bonds.", "properties": {}}, "caveats": ["By our own rule, a cell is partly crystallised if its cations' strongest Bragg peak is over half a perfect crystal's. Glassy ones have 0.15 to 0.4 of it, and some lie between.", "The hybrid's gaps of these glasses can miss those of real films by about 2 eV either way. Silica's is 9.9 eV against a measured 8.9 (Afanas'ev and Stesmans, 2000)."], "quench_ps": 13.8, "partly_crystallised": false, "density_g_cm3": 2.73, "optical_permittivity_zz": 2.255, "gap_ev": {"r2scan": 5.894, "hse06": 7.043, "dielectric_dependent_pbe0": 9.823, "dielectric_dependent_pbe0_with_vibrations": 8.856}, "cations": {"Hf": {"anions_around": 5.0, "median_bond_angstrom": 1.981}, "Si": {"anions_around": 3.971, "median_bond_angstrom": 1.62}}, "largest_force_left_ev_angstrom": 0.055, "structure_from_learned_potential": {"lattice_angstrom": [[12.041, 0.0, 0.0], [0.0, 12.041, 0.0], [0.0, 0.0, 12.041]], "sites_fractional": [["Si", 0.9343, 0.3555, 0.5083], ["O", 0.4806, 0.4399, 0.0685], ["O", 0.2533, 0.2541, 0.1491], ["O", 0.2921, 0.3488, 0.3535], ["O", 0.3474, 0.2487, 0.5407], ["O", 0.9184, 0.8636, 0.4956], ["Si", 0.9285, 0.3766, 0.262], ["Hf", 0.3519, 0.5157, 0.9836], ["O", 0.4258, 0.4417, 0.4983], ["Si", 0.6851, 0.0301, 0.4302], ["O", 0.15, 0.5704, 0.695], ["O", 0.9747, 0.1553, 0.8943], ["Si", 0.1016, 0.1094, 0.9108], ["O", 0.3412, 0.845, 0.0969], ["O", 0.1371, 0.0959, 0.0382], ["O", 0.71, 0.4991, 0.788], ["O", 0.5381, 0.5252, 0.6613], ["Si", 0.3652, 0.8067, 0.9725], ["O", 0.8142, 0.3097, 0.5451], ["O", 0.2856, 0.7251, 0.4318], ["Si", 0.5342, 0.4284, 0.5712], ["Si", 0.8568, 0.2014, 0.849], ["O", 0.5016, 0.8982, 0.7465], ["O", 0.826, 0.7077, 0.7758], ["Si", 0.5855, 0.5508, 0.7837], ["Si", 0.0935, 0.688, 0.7259], ["O", 0.0498, 0.3925, 0.2156], ["O", 0.97, 0.077, 0.3843], ["O", 0.1759, 0.79, 0.75], ["O", 0.2617, 0.5084, 0.1085], ["O", 0.3366, 0.9348, 0.5037], ["O", 0.621, 0.1384, 0.4701], ["O", 0.2638, 0.4092, 0.8986], ["O", 0.9961, 0.4432, 0.5914], ["Si", 0.2207, 0.9746, 0.557], ["Si", 0.4186, 0.2311, 0.6515], ["O", 0.6384, 0.457, 0.485], ["O", 0.9133, 0.421, 0.39], ["O", 0.5625, 0.2663, 0.9498], ["Si", 0.1856, 0.6946, 0.3411], ["Si", 0.2372, 0.3123, 0.8123], ["O", 0.5152, 0.4756, 0.8724], ["Si", 0.2931, 0.8881, 0.2137], ["O", 0.7547, 0.151, 0.9242], ["O", 0.5452, 0.0677, 0.8784], ["O", 0.6689, 0.682, 0.4505], ["Si", 0.6223, 0.1452, 0.9566], ["Hf", 0.2106, 0.4103, 0.2248], ["O", 0.1725, 0.0874, 0.4982], ["O", 0.0934, 0.1537, 0.2395], ["Hf", 0.7506, 0.0118, 0.1501], ["Si", 0.8012, 0.736, 0.0964], ["Si", 0.0334, 0.7912, 0.5093], ["Si", 0.666, 0.5596, 0.4103], ["O", 0.1928, 0.5687, 0.3045], ["Si", 0.7807, 0.5637, 0.1866], ["O", 0.6888, 0.8561, 0.8388], ["O", 0.3583, 0.2956, 0.7506], ["Si", 0.0421, 0.1209, 0.4905], ["Si", 0.6142, 0.7931, 0.5141], ["Si", 0.2063, 0.9129, 0.7967], ["O", 0.5459, 0.3007, 0.6252], ["Si", 0.374, 0.8259, 0.4342], ["O", 0.906, 0.0548, 0.1667], ["O", 0.7909, 0.0434, 0.521], ["O", 0.893, 0.2465, 0.2608], ["O", 0.2409, 0.9864, 0.6891], ["O", 0.6973, 0.4254, 0.9898], ["O", 0.6284, 0.0925, 0.0786], ["O", 0.4993, 0.8242, 0.9535], ["O", 0.6407, 0.9052, 0.4498], ["O", 0.8802, 0.7476, 0.9883], ["O", 0.716, 0.6265, 0.0838], ["O", 0.8523, 0.337, 0.8627], ["O", 0.859, 0.6742, 0.2068], ["O", 0.8737, 0.5434, 0.9199], ["Si", 0.7638, 0.8183, 0.7332], ["O", 0.2593, 0.0192, 0.2006], ["O", 0.5651, 0.6812, 0.8036], ["Si", 0.1235, 0.451, 0.6377], ["O", 0.3411, 0.6771, 0.948], ["O", 0.7186, 0.0333, 0.3032], ["O", 0.0142, 0.719, 0.6216], ["O", 0.8485, 0.9142, 0.6952], ["O", 0.0245, 0.254, 0.4956], ["O", 0.1085, 0.9859, 0.8544], ["O", 0.8309, 0.1763, 0.7222], ["O", 0.1307, 0.8793, 0.5319], ["O", 0.6452, 0.0631, 0.6892], ["O", 0.6876, 0.5382, 0.2854], ["O", 0.6792, 0.7878, 0.6307], ["O", 0.1415, 0.3535, 0.7273], ["Si", 0.901, 0.6687, 0.8811], ["Si", 0.5602, 0.8137, 0.8366], ["O", 0.0652, 0.716, 0.4048], ["O", 0.303, 0.8913, 0.8872], ["O", 0.4397, 0.1049, 0.6841], ["O", 0.4834, 0.7745, 0.4997], ["Si", 0.9653, 0.1312, 0.2594], ["O", 0.7447, 0.8522, 0.1216], ["Si", 0.196, 0.1341, 0.1544], ["Si", 0.5326, 0.031, 0.7495], ["Si", 0.7857, 0.4481, 0.89], ["Hf", 0.7149, 0.1883, 0.6041], ["O", 0.1918, 0.1944, 0.8565], ["O", 0.3924, 0.8709, 0.3076], ["O", 0.8443, 0.4482, 0.1818], ["O", 0.9879, 0.0539, 0.596], ["Si", 0.8891, 0.9663, 0.5782], ["O", 0.213, 0.431, 0.5404], ["O", 0.1959, 0.7998, 0.2512], ["Si", 0.566, 0.3968, 0.9783], ["Si", 0.3129, 0.366, 0.4801], ["O", 0.0269, 0.6736, 0.8416]]}, "structure_after_r2scan": {"lattice_angstrom": [[12.249, 0.227, -0.368], [0.227, 11.649, 0.19], [-0.368, 0.19, 12.317]], "sites_fractional": [["Si", 0.9189, 0.3649, 0.5123], ["O", 0.4942, 0.4078, 0.0501], ["O", 0.2365, 0.2583, 0.1535], ["O", 0.2826, 0.3562, 0.3589], ["O", 0.3336, 0.2591, 0.5486], ["O", 0.9166, 0.8653, 0.4967], ["Si", 0.9288, 0.3772, 0.2684], ["Hf", 0.3578, 0.498, 0.9913], ["O", 0.3908, 0.466, 0.5143], ["Si", 0.6755, 0.036, 0.4293], ["O", 0.1498, 0.5608, 0.6994], ["O", 0.987, 0.1545, 0.8703], ["Si", 0.1107, 0.1077, 0.9051], ["O", 0.3603, 0.8317, 0.1064], ["O", 0.1294, 0.1009, 0.035], ["O", 0.7095, 0.5032, 0.786], ["O", 0.5421, 0.5404, 0.651], ["Si", 0.3855, 0.7982, 0.9839], ["O", 0.7955, 0.3343, 0.5387], ["O", 0.2825, 0.7251, 0.4322], ["Si", 0.5122, 0.4468, 0.5641], ["Si", 0.863, 0.1944, 0.8325], ["O", 0.5033, 0.9024, 0.746], ["O", 0.8314, 0.7027, 0.7778], ["Si", 0.5843, 0.5539, 0.7765], ["Si", 0.0949, 0.6819, 0.7317], ["O", 0.0434, 0.4007, 0.2216], ["O", 0.9854, 0.0703, 0.3968], ["O", 0.1807, 0.7778, 0.7632], ["O", 0.2825, 0.5014, 0.118], ["O", 0.3296, 0.9367, 0.5035], ["O", 0.6179, 0.155, 0.4579], ["O", 0.2569, 0.4088, 0.9001], ["O", 0.9814, 0.4505, 0.5969], ["Si", 0.2233, 0.972, 0.568], ["Si", 0.4125, 0.2455, 0.6563], ["O", 0.5939, 0.469, 0.4625], ["O", 0.9126, 0.4255, 0.3902], ["O", 0.5902, 0.2633, 0.9084], ["Si", 0.1819, 0.7037, 0.3397], ["Si", 0.2389, 0.3118, 0.8124], ["O", 0.5177, 0.4745, 0.859], ["Si", 0.3023, 0.8836, 0.2107], ["O", 0.7748, 0.1278, 0.9039], ["O", 0.5667, 0.0548, 0.8759], ["O", 0.6649, 0.6893, 0.4489], ["Si", 0.6491, 0.1385, 0.9392], ["Hf", 0.2032, 0.4168, 0.2255], ["O", 0.1681, 0.0964, 0.5268], ["O", 0.0978, 0.1307, 0.2399], ["Hf", 0.7544, 0.0101, 0.1626], ["Si", 0.8101, 0.7339, 0.0882], ["Si", 0.0358, 0.7949, 0.5109], ["Si", 0.651, 0.5682, 0.4016], ["O", 0.1844, 0.5772, 0.2973], ["Si", 0.7766, 0.5657, 0.1883], ["O", 0.6921, 0.8521, 0.8375], ["O", 0.3568, 0.3087, 0.7539], ["Si", 0.0371, 0.1195, 0.5097], ["Si", 0.6074, 0.7934, 0.5197], ["Si", 0.2171, 0.9023, 0.8039], ["O", 0.5317, 0.3139, 0.6207], ["Si", 0.3696, 0.8254, 0.4385], ["O", 0.9066, 0.0407, 0.1901], ["O", 0.7859, 0.0499, 0.5166], ["O", 0.9052, 0.2416, 0.2706], ["O", 0.255, 0.9703, 0.6968], ["O", 0.7032, 0.4253, 0.9836], ["O", 0.6574, 0.1103, 0.0679], ["O", 0.5129, 0.8241, 0.9578], ["O", 0.6234, 0.9171, 0.4663], ["O", 0.8899, 0.7394, 0.9882], ["O", 0.7187, 0.6303, 0.0779], ["O", 0.8487, 0.33, 0.8573], ["O", 0.8631, 0.6699, 0.2037], ["O", 0.8804, 0.5331, 0.9219], ["Si", 0.7599, 0.8142, 0.734], ["O", 0.2716, 0.0187, 0.186], ["O", 0.5616, 0.6847, 0.8042], ["Si", 0.1112, 0.448, 0.6357], ["O", 0.3667, 0.665, 0.9622], ["O", 0.7044, 0.021, 0.3067], ["O", 0.0202, 0.7199, 0.6223], ["O", 0.8376, 0.9114, 0.6898], ["O", 0.0031, 0.2533, 0.5131], ["O", 0.1221, 0.9804, 0.8547], ["O", 0.8297, 0.1809, 0.7067], ["O", 0.1321, 0.8803, 0.5397], ["O", 0.6375, 0.0767, 0.6803], ["O", 0.6868, 0.554, 0.2841], ["O", 0.6744, 0.7784, 0.6352], ["O", 0.1407, 0.3422, 0.7209], ["Si", 0.9091, 0.6611, 0.8833], ["Si", 0.5642, 0.8168, 0.8408], ["O", 0.0678, 0.7298, 0.4033], ["O", 0.3136, 0.8817, 0.8971], ["O", 0.4356, 0.1149, 0.6932], ["O", 0.4796, 0.7692, 0.5059], ["Si", 0.9754, 0.1202, 0.2718], ["O", 0.7551, 0.8567, 0.1067], ["Si", 0.1904, 0.1319, 0.1513], ["Si", 0.5376, 0.0364, 0.7474], ["Si", 0.7874, 0.4457, 0.888], ["Hf", 0.7065, 0.201, 0.5946], ["O", 0.2059, 0.1878, 0.8603], ["O", 0.3932, 0.8679, 0.3152], ["O", 0.832, 0.4406, 0.1879], ["O", 0.9827, 0.0461, 0.6063], ["Si", 0.8826, 0.9646, 0.5795], ["O", 0.1818, 0.4331, 0.53], ["O", 0.1994, 0.8069, 0.2461], ["Si", 0.5779, 0.3889, 0.9581], ["Si", 0.2916, 0.3783, 0.484], ["O", 0.0303, 0.6637, 0.8418]]}, "run_times": ["r²SCAN and HSE06 on the channel's crystal in our DFT code (8 atoms): 44 s on 16 vCPUs (Intel Xeon).", "melt, quench and vibrations of the glass with PET-MAD, 6 runs (114 atoms): 2,569 to 2,647 s each on 4 vCPUs (AMD EPYC).", "r²SCAN relaxation of the glass in our DFT code, 6 runs (114 atoms): 123 to 323 s each on 16 vCPUs (AMD EPYC, Intel Xeon).", "levels of the glass in our DFT code, once with HSE06 and twice with dielectric-dependent PBE0, 6 runs (114 atoms): 223 to 369 s each on 16 vCPUs (AMD EPYC, Intel Xeon).", "melt and quench of the insulator on the channel with PET-MAD, 10 runs (245 atoms): 665 to 1,480 s each on 16 vCPUs (AMD EPYC, Intel Xeon).", "r²SCAN relaxation of the stack in our DFT code, 10 runs (245 atoms): 317 to 953 s each on 16 vCPUs (AMD EPYC, Intel Xeon)."]}